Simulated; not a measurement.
{"material": "amorphous Ca₀.₉Pr₀.₁O₁.₀₅ on GaN", "family": "amorphous insulators on GaN and silicon carbide", "design": {"channel": "GaN", "host": "Ca", "guest": "Pr", "share": 0.1, "nitrogen": 0}, "what": "band alignment of amorphous Ca₀.₉Pr₀.₁O₁.₀₅ on GaN(0001)", "method": "The line-up is the mean of the stacks that pass their tests, in r²SCAN, and the insulator's edges are the median of 5 vibrating cells in dielectric-dependent PBE0. All were quenched with the learned potential PET-MAD. The channel's edges are HSE06's, with spin–orbit coupling. The code is our DFT code, but for the channel's lattice and spin–orbit shift and the permittivity, which are VASP's. The interfaces are abrupt, with no interlayer. A stack has a gap if r²SCAN gives it over 0.3 eV at its one k-point. The others are averaged in, and the barriers are unsound if they are the majority. VASP is version 6.6.1, in our patched build r9 for the channel, and our patched build r10 for the permittivity. Stacks and cells of the glass are tested by their structures, with limits of our own, and those that fail are left out of the means. A stack fails if no chain of bonds leads through its insulator, if it holds a molecule of N₂, or if it partly crystallised. A cell of the glass fails for either of the last two reasons, and also counts as partly crystallised if neighbouring cations' bond-order vectors q₆ overlap by over 0.5 on average. One with a bond between two anions is also run in r²SCAN on 2×2×2 k-points, and fails unless it has a gap of at least 0.5 eV there. Any that fail several tests are counted under only one. The method's own check against measurements was made without these tests. Here fewer than three stacks passed, which is too few for a mean. PET-MAD gives forces in two ways, as the gradient of its energy and by a quicker direct prediction, which needn't agree with it. The glass alone was quenched with the gradient. The stacks, and the glasses in the method's own check against measurements, were quenched with the direct forces. The optical permittivity is from r²SCAN in VASP.", "check_against_measurements": {"summary": "Barriers for holes were compared with 18 photoemission values from three groups, mostly of simple oxides on GaN. A change of insulator within one group's values was 0.63 eV off, against 1.03 eV for predicting no change, but among the metal oxides alone it was hardly better than predicting no change. Barriers for electrons failed the same check (1.6 eV off, no better than no change), and oxynitrides, the interface's own dipole and the other properties are unchecked.", "properties": {"barrier for holes": {"bar": "missed, with an error in a change of 0.63 eV, where 0.5 was allowed and predicting no change gives 1.03", "least_change_taken_as_resolved": "0.65 eV"}}, "failed": {"barrier for electrons": "an error in a change of 1.63 eV, against a bar of 0.50 and 1.60 for predicting no change"}}, "known_limit": "Against 12 measured cases on GaN and SiC, ten of this method's conduction edges were within about 0.8 eV, as often high as low. MgO's was about 3 eV too low, and that of an oxide of Al and Ti 1.5 eV too high. So a change in the barrier for electrons between insulators was no better than predicting none. Where our DFT code holds a lanthanide's 4f shell in the core, it uses pslibrary's PAW files with an added f projector. That projector was set by agreement with VASP, so a repeat in VASP isn't wholly independent.", "caveats": ["The learned potential treated Pr as La. DFT has Pr with its 4f shell in the core, so the edges leave out any 4f levels.", "By our own rule, a cell is partly crystallised if its cations' strongest Bragg peak is over half a perfect crystal's. Glassy ones have 0.15 to 0.4 of it, and some lie between.", "The hybrid's gaps of these glasses can miss those of real films by about 2 eV either way. Silica's is 9.9 eV against a measured 8.9 (Afanas'ev and Stesmans, 2000), and MgO's barriers on GaN are 2.3 eV for holes and 0.1 for electrons, against a measured 1.2 and 2.8 (Supardan and colleagues, 2019)."], "percent_of_stacks_with_a_gap": null, "channel_gap_ev": 3.154, "values": {"electron_barrier_ev": null, "hole_barrier_ev": null, "insulator_gap_ev": 4.966, "density_g_cm3": 3.414, "optical_permittivity": 3.483}, "standard_errors_of_sampling": {"electron_barrier_ev": null, "hole_barrier_ev": null, "insulator_gap_ev": 0.2, "density_g_cm3": 0.024, "optical_permittivity": 0.015}, "tests_of_the_structures": {"stacks": {"calculated": 10, "passed": 1, "partly_crystallised": 9}, "cells_of_the_glass": {"calculated": 6, "passed": 5, "partly_crystallised": 1}}, "definitions": "The barrier for holes is the channel's valence edge less the insulator's, and that for electrons is the insulator's conduction edge less the channel's. By our own rule, the glass's valence edge passes over one filled level for every 20 anions, which in oxides usually puts it 0.2 to 0.7 eV under the highest, and with nitrogen can put it further. Its conduction edge passes over up to as many empty levels that are spread over fewer than ten atoms.", "notes_on_the_results": {"why_null": "Values of percent_of_stacks_with_a_gap, electron_barrier_ev and hole_barrier_ev that aren't known to be sound are left out."}, "run_times": ["r²SCAN and HSE06 on the channel's crystal in our DFT code (4 atoms): 11 s on 16 vCPUs (Intel Xeon).", "melt and quench of the insulator on the channel with PET-MAD, 10 runs (292 atoms): 1,113 to 1,655 s each on 16 vCPUs (AMD EPYC).", "r²SCAN relaxation of the stack in our DFT code, 10 runs (382 atoms): 579 to 1,709 s each on 16 vCPUs (Intel Xeon).", "melt, quench and vibrations of the glass with PET-MAD, on its energy's gradient, 6 runs (115 atoms): 2,747 to 2,853 s each on 4 vCPUs (AMD EPYC).", "r²SCAN relaxation of the glass in our DFT code, 6 runs (115 atoms): 248 to 615 s each on 16 vCPUs (AMD EPYC, Intel Xeon).", "levels of the glass in our DFT code, once with HSE06 and twice with dielectric-dependent PBE0, 6 runs (115 atoms): 526 to 1,314 s each on 16 vCPUs (Intel Xeon)."]}